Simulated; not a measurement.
{"formula": "CeFeO3", "space_group": "Pnma", "property": "orbital make-up of the electronic states", "method": {"name": "r²SCAN+U (U = 1 eV on Ce and 2.5 eV on Fe), with Löwdin's projections of the states", "program": "dft", "known_error": "We haven't tested it with a U on an f shell, and without a U another choice of orbitals often changes a share by 10 to 60% of itself, and typically moves a centre by 0.1 eV, or by 0.3 for an early metal's d and 0.7 for a metal's p."}, "notes": ["The DFT code projects the states on free atoms' orbitals, made orthogonal by Löwdin's method, and our own script averages over energy, so counts and shares are approximate.", "A shell's centre is the mean energy of the middle 80% of its filled states, over all its element's atoms, and its marks are the means around their 10% and 90% points. Its count includes its share of the bonds, so a formally empty shell has one too.", "What a shell has below the lowest energy that is counted, as in the 2s bands of N, O and F, is left out, so its count can be short.", "Energies are from the valence-band top, and states are counted down to −12 eV. A shell may have gaps between its marks, so its centre is a mean and needn't be a level. Weight in a distant band can pull a mark far out, and the centre too.", "The U lowers the filled states of the shell that it acts on and raises the empty ones, so these figures depend on its size.", "The shares of the highest filled and the lowest empty state are means over any states that are degenerate with them. Those within 0.3 eV can differ, since a flatter band nearby can outweigh that state.", "The rest of the states lies in shells that aren't named, such as most elements' outer s, or in no orbital, as between the atoms. Most metals' empty p shells aren't projected on, so their neighbours' counts and shares take in part of that weight.", "The d shell of Ce is wide enough to take in part of the neighbours' states, so its weight in the filled states can be too high.", "These states are calculated without spin–orbit coupling, which would split Ce 4f.", "The remaining notes are on the crystal's structure and ground state.", "In our tests on oxides, the gap in r²SCAN with a U missed measured ones by 0.5 eV on average, and was about as often too wide as too narrow.", "r²SCAN+U can choose the wrong magnetic order, or give one to a crystal that really has none."], "caution": "The crystal's structure or ground state is in some doubt; see the notes after the results.", "values": {"filled_shells": {"Ce 5d": {"electrons_per_atom": 1.2, "centre_eV": -4.98, "lower_mark_eV": -7.1, "upper_mark_eV": -3.4}, "Ce 4f": {"electrons_per_atom": 1.2, "centre_eV": -0.44, "lower_mark_eV": -3.8, "upper_mark_eV": -0.1}, "Fe 3d": {"electrons_per_atom": 5.7, "centre_eV": -7.47, "lower_mark_eV": -8.5, "upper_mark_eV": -3.5}, "O 2p": {"electrons_per_atom": 5.0, "centre_eV": -4.46, "lower_mark_eV": -7.0, "upper_mark_eV": -2.8}}, "shares_within_0.3_eV_of_the_valence_band_top_percent": {"Ce 4f": 97, "O 2p": 2}, "shares_within_0.3_eV_of_the_conduction_band_bottom_percent": {"Fe 3d": 86, "O 2p": 8, "Ce 4f": 3, "Ce 5d": 2, "the rest": 1}, "shares_of_the_highest_filled_state_percent": {"Ce 4f": 96, "O 2p": 3}, "shares_of_the_lowest_empty_state_percent": {"Fe 3d": 81, "Ce 4f": 10, "O 2p": 5, "Ce 5d": 2, "the rest": 1}, "other_spins_edge_below_the_valence_band_top_eV": 2.01, "other_spins_edge_above_the_conduction_band_bottom_eV": 0.03, "top_and_bottom_have_opposite_spins": false}, "structure": {"cell": {"a": 5.611, "b": 7.835, "c": 5.499}, "sites": [["Ce", "4c", 0.0385, 0.25, 0.4916], ["Fe", "4a", 0, 0, 0], ["O", "4c", 0.4789, 0.25, 0.5821], ["O", "8d", 0.2088, 0.5434, 0.7081]], "relaxed_in": "r²SCAN+U (U = 1 eV on Ce and 2.5 eV on Fe)", "starting_structure": "a calculated one from the Open Quantum Materials Database"}, "ground_state": {"method": "r²SCAN+U", "program": "dft", "energy_above_hull_meV_per_atom": 8, "magnetic_order": "ferrimagnetic", "kind_of_order_is_decided_in_this_method": false}, "notes_on_the_results": {"notes": ["The remaining notes are on the crystal's structure and ground state.", "Learned potentials relaxed some other structures of this formula and put them higher, and DFT didn't calculate them, so one may still be lower.", "The lowest calculated mixture of competing phases rests on the fitted energy of Fe, with which that metal's compounds are usually off by 0.1 eV for each of its atoms, and seldom by over 0.3. Alloys and other metal-rich compounds of Fe are left out in r²SCAN+U, and one of them might lower the mixture.", "The magnetic order is undecided, since the lowest states are too close to rank with confidence.", "The gap depends on the order: in r²SCAN+U and on the same k-points, another state, with opposed spins and no net moment, has a gap that is 0.06 eV wider.", "The electrons with a U may settle in several states, and this is the lowest that a search found in this cell."]}, "run_times": {"this_property": ["r²SCAN+U single point with density of states (20 atoms, 120 k-points, 700-point k-mesh for the density of states, spin-polarised): 3.4 min on 16 vCPUs (Intel Xeon)."]}}